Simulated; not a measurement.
{"material": "amorphous Al₆₅Nb₃₅ oxide", "family": "amorphous high-κ oxides", "design": {"base": "Al", "second": "Nb", "second_percent": 35, "third": null, "third_percent": 0, "fourth": null, "fourth_percent": 0, "nitrogen": 0}, "nominal_atomic_percent": {"Al": 22.81, "Nb": 12.28, "O": 64.91}, "method": "One cell of this glass, which learned potentials quenched from the melt and DFT then relaxed. One cell's values scatter about the glass's. Springs kept the hot anions from pairing. So fast a quench leaves more disorder than a real glass has, and the composition may really crystallise or unmix. VASP then calculated the cells in r²SCAN+rVV10 at one k-point, without spin. A cell counts as relaxed if no force is over 0.15 eV/Å. A learned potential proposes how the ions follow a strain or a field, and directions in which it slides are pinned. That can leave one cell's modulus a fifth too high. The moduli are Voigt's averages, an upper bound. Neighbours are counted within 1.32 times the cation's usual distance to its three nearest anions, and their means are over the cations. The mean bond length averages each kind of bond's median. The formation energy is from the elements' crystals and molecules, whose runs had their own cutoff and k-meshes, with no correction. The electrons' responses are plain r²SCAN's. The spectrum is of independent electrons on a finer mesh, with the empty bands raised by HSE06's shift. Tauc's line is fitted where α is 30,000 to 200,000 per cm, and no gap is given where it ends well below the cells' lowest transitions. The index is at 633 nm, from ε∞ in a finite field, with that spectrum's dispersion.", "check_against_measurements": {"summary": "Against measurements on dense films and bulk glasses of oxides and oxynitrides, this method's mean error, and its root-mean-square error in a change, were: density 1% low and 5% (45 cases); Young's modulus 18% low and 21% (29 cases); index 1% high and 3% (34 cases); dielectric constant κ 3% low and 37% (76 cases); Tauc gap 13% low and 23% (31 cases, and 1 with no value). Over amorphous materials of all sorts, they were 1% high and 2% for 50 bond lengths, and 1% high and 13% for 53 coordination numbers. No formation energy or thermal conductivity was compared.", "properties": {"density": {"bar": "met", "least_change_taken_as_resolved": "12%"}, "Young's modulus": {"bar": "missed, with an error in a change of 21% (23% among films), against a bar of 11% and 64% for predicting no change", "least_change_taken_as_resolved": "26%"}, "refractive index": {"bar": "missed, with an error in a change of 4.1% among films, against a bar of 3.5% and 19% for predicting no change", "least_change_taken_as_resolved": "7%"}, "dielectric constant κ": {"bar": "missed, with an error in a change of 37% (45% among films), against a bar of 15% and 90% for predicting no change", "least_change_taken_as_resolved": "57%"}, "Tauc gap": {"bar": "missed, with an error in a change of 23%, against a bar of 9% and 39% for predicting no change", "least_change_taken_as_resolved": "26%"}, "mean bond length": {"bar": "missed, with an error in a change of 2.7% among films, against a bar of 2% and 22% for predicting no change", "least_change_taken_as_resolved": "4%"}, "mean coordination number": {"bar": "missed, with an error in a change of 13% (15% among films), against a bar of 10% and 69% for predicting no change", "least_change_taken_as_resolved": "17%"}}}, "atoms_in_the_cell": {"Al": 22, "Nb": 12, "O": 63}, "density_g_per_cm3": 4.132, "youngs_modulus_gpa": 129.059, "mean_coordination": 5.176, "mean_bond_length_angstrom": 1.887, "formation_energy_ev_per_atom": -3.077, "bulk_modulus_gpa": 91.755, "shear_modulus_gpa": 50.989, "failures": [], "structure_from_the_learned_potential": {"cubic_cell_side_angstrom": 10.353, "positions_angstrom": {"Al": [[10.347, 2.145, 1.006], [1.49, 4.678, 10.349], [2.272, 4.096, 7.719], [2.017, 0.371, 1.445], [8.667, 3.922, 0.195], [9.827, 1.351, 3.76], [6.583, 9.863, 8.401], [4.771, 5.743, 9.728], [5.349, 5.23, 6.875], [7.043, 3.026, 2.713], [1.859, 1.643, 8.932], [5.064, 8.082, 6.197], [1.739, 6.013, 2.395], [4.346, 4.512, 1.587], [6.984, 6.038, 1.349], [3.954, 0.286, 7.285], [7.677, 6.591, 8.684], [7.708, 0.705, 0.311], [3.273, 5.688, 5.335], [4.81, 3.043, 4.373], [4.369, 2.905, 9.066], [10.21, 8.791, 4.83]], "Nb": [[3.151, 0.39, 4.576], [9.513, 9.021, 8.377], [5.189, 0.312, 1.56], [9.124, 8.171, 1.517], [0.36, 1.105, 6.548], [9.637, 4.278, 4.408], [6.677, 0.462, 5.112], [0.561, 6.38, 7.003], [3.931, 8.012, 3.071], [7.542, 2.862, 7.813], [7.257, 6.85, 4.513], [1.848, 7.74, 10.098]], "O": [[6.947, 0.715, 7.001], [6.397, 8.956, 5.26], [3.66, 1.22, 1.243], [6.471, 6.591, 6.203], [8.032, 6.686, 0.088], [1.264, 1.368, 0.164], [7.827, 5.043, 4.151], [10.131, 8.582, 10.262], [0.823, 6.323, 0.741], [0.148, 2.596, 4.923], [1.92, 5.053, 6.233], [9.695, 9.559, 6.569], [4.702, 0.973, 5.833], [5.249, 6.068, 1.119], [8.849, 2.807, 3.096], [0.913, 7.548, 5.616], [0.66, 0.363, 8.294], [4.74, 4.039, 10.322], [1.533, 2.494, 7.316], [8.42, 0.082, 9.08], [0.386, 5.253, 3.344], [3.827, 8.773, 4.918], [5.155, 0.287, 3.499], [9.688, 5.107, 6.085], [9.161, 2.044, 7.058], [0.612, 0.146, 4.715], [6.027, 5.93, 8.554], [7.522, 8.368, 8.322], [6.474, 2.343, 4.389], [3.245, 2.176, 4.118], [3.305, 6.684, 9.59], [4.991, 9.249, 7.623], [4.56, 4.486, 5.301], [5.442, 7.03, 3.699], [8.756, 2.121, 0.243], [8.747, 7.767, 4.904], [4.938, 8.78, 1.638], [1.11, 7.967, 8.261], [2.42, 0.186, 6.375], [7.749, 7.136, 2.492], [3.621, 1.299, 8.651], [2.596, 4.687, 1.521], [8.273, 4.318, 8.892], [4.082, 6.654, 6.56], [2.421, 3.348, 9.448], [2.615, 7.479, 1.785], [1.178, 5.263, 8.599], [8.391, 0.428, 4.353], [6.715, 3.949, 6.686], [0.483, 1.121, 2.34], [7.499, 4.347, 1.434], [6.703, 1.554, 1.657], [10.251, 8.422, 2.942], [2.898, 6.301, 3.772], [5.264, 3.674, 2.765], [2.336, 9.425, 0.206], [0.037, 3.876, 0.638], [6.122, 2.373, 8.885], [2.663, 9.823, 2.932], [4.097, 4.193, 7.815], [8.261, 9.753, 1.434], [6.121, 10.339, 10.101], [9.277, 6.925, 7.913]]}}, "structure_relaxed_by_dft": {"cubic_cell_side_angstrom": 10.297, "positions_angstrom": {"Al": [[10.119, 2.205, 1.13], [1.443, 4.671, 0.022], [2.296, 4.108, 7.725], [1.959, 0.44, 1.358], [8.578, 4.031, 0.15], [9.772, 1.281, 3.706], [6.518, 9.782, 8.356], [4.716, 5.708, 9.76], [5.425, 5.107, 6.903], [7.029, 3.039, 2.689], [1.785, 1.689, 8.914], [4.862, 8.219, 6.139], [1.713, 6.007, 2.395], [4.296, 4.452, 1.695], [6.917, 6.044, 1.36], [3.951, 0.498, 7.191], [7.649, 6.43, 8.53], [7.602, 0.743, 0.259], [3.405, 5.617, 5.284], [4.842, 2.85, 4.484], [4.351, 2.883, 9.122], [10.157, 8.735, 4.773]], "Nb": [[3.033, 0.434, 4.452], [9.417, 8.956, 8.309], [5.112, 0.329, 1.537], [9.052, 8.119, 1.49], [0.393, 1.09, 6.505], [9.568, 4.258, 4.367], [6.672, 0.42, 5.054], [0.625, 6.386, 6.939], [3.935, 7.937, 3.028], [7.552, 2.747, 7.897], [7.209, 6.758, 4.604], [1.815, 7.735, 10.017]], "O": [[6.869, 0.683, 6.927], [6.357, 8.802, 5.316], [3.618, 1.294, 1.16], [6.881, 6.165, 6.32], [7.987, 6.624, 0.067], [1.101, 1.468, 0.169], [7.781, 4.883, 4.031], [10.059, 8.557, 10.144], [0.788, 6.348, 0.747], [0.053, 2.531, 4.882], [2.037, 5.101, 6.245], [9.659, 9.514, 6.498], [4.673, 1.222, 5.726], [5.158, 6.054, 1.232], [8.893, 2.68, 2.832], [0.968, 7.529, 5.527], [0.647, 0.36, 8.253], [4.725, 4.016, 0.071], [1.486, 2.54, 7.292], [8.273, 0.104, 8.967], [0.372, 5.249, 3.321], [3.733, 8.786, 4.853], [5.125, 0.315, 3.506], [9.712, 5.074, 6.019], [9.108, 1.981, 7.036], [0.686, 0.127, 4.66], [5.948, 5.886, 8.574], [7.455, 8.277, 8.245], [6.604, 2.282, 4.358], [3.144, 2.199, 4.026], [3.277, 6.666, 9.554], [4.883, 9.335, 7.541], [4.614, 4.363, 5.334], [5.41, 6.934, 3.824], [8.617, 2.2, 0.098], [8.726, 7.679, 4.878], [5.005, 8.704, 1.688], [1.166, 7.957, 8.157], [2.427, 0.276, 6.317], [7.7, 7.114, 2.51], [3.554, 1.344, 8.628], [2.551, 4.675, 1.527], [8.196, 4.42, 8.778], [4.307, 6.608, 6.449], [2.399, 3.371, 9.44], [2.582, 7.481, 1.781], [1.167, 5.275, 8.57], [8.381, 0.3, 4.301], [6.658, 3.692, 6.715], [0.494, 1.05, 2.32], [7.396, 4.344, 1.407], [6.624, 1.541, 1.633], [10.195, 8.381, 2.903], [2.942, 6.212, 3.733], [5.222, 3.569, 2.843], [2.301, 9.434, 0.146], [10.266, 3.923, 0.65], [6.098, 2.283, 8.969], [2.69, 9.8, 2.803], [4.114, 4.154, 7.84], [8.237, 9.731, 1.361], [6.017, 10.217, 10.064], [9.269, 6.918, 7.845]]}}, "run_times": ["melt and quench on the learned potential PET-MAD-S 1.6 (with VASP's single points, to correct its pressure), 6 runs (97 to 102 atoms): 9,201 to 10,326 s each on 4 vCPUs (AMD EPYC).", "r²SCAN+rVV10 relaxation in VASP, 6 runs (97 to 102 atoms): 191 to 904 s each on 16 vCPUs (AMD EPYC, Intel Xeon).", "r²SCAN response to a field in VASP, 4 runs (97 to 102 atoms): 787 to 2,163 s each on 16 vCPUs (AMD EPYC, Intel Xeon).", "r²SCAN+rVV10 force constants in VASP, 4 runs (97 to 102 atoms): 379 to 895 s each on 16 vCPUs (AMD EPYC, Intel Xeon).", "r²SCAN+rVV10 elastic constants in VASP, 6 runs (97 to 102 atoms): 546 to 1,230 s each on 16 vCPUs (AMD EPYC, Intel Xeon).", "HSE06 levels in VASP, 4 runs (97 to 102 atoms): 145 to 209 s each on 16 vCPUs (AMD EPYC, Intel Xeon).", "r²SCAN optical spectrum in VASP, 4 runs (97 to 102 atoms): 487 to 768 s each on 16 vCPUs (AMD EPYC)."]}